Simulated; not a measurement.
{"formula": "Al2O3", "crystal": "Al2O3", "space_group": "R-3c", "property": "how much a point defect lowers the lattice thermal conductivity", "of": {"defect": "Si on Al's site", "site": "12c (0, 0, 0.1482)", "charge": -1, "unpaired_electrons": 0, "guest's_distance_from_that_site_in_r²SCAN_Å": 1.35, "masses_amu": {"Si": 28.1, "Al": 27.0}, "1e20_per_cm3_as_percent_of_the_atoms": 0.085}, "series": ["Defects on Al's site in Al2O3, at a charge of −1, as scatterers of heat", "Si on Al's site in Al2O3, at each charge, as a scatterer of heat", "Si on Al's site in different crystals, at a charge of −1, as a scatterer of heat"], "method": {"programs": "VASP 6.6.1 for the forces, phono3py 4.13 for three-phonon scattering and the Boltzmann equation, FourPhonon 1.3 for four-phonon scattering, and our own scripts for the sum over the three lowest branches, isotope scattering (by Tamura's formula), relaxations, force constants and T-matrix", "steps": ["The defect's spin and starting structure were taken from a separate search of ours in VASP, among several structures.", "It was relaxed in r²SCAN in supercells of 80 and 160 sites, and from r²SCAN's structure in HSE06 and in PBEsol in 80, each at that method's own lattice constants, in a uniform background charge. Its distances and stretching constants are given for the large supercell in r²SCAN, and for the small one in the other two.", "In each of those, force constants were calculated for the guest and its first neighbours, and for any far-moved or spin-bearing atoms and their neighbours, by moves of ±0.02 Å, with symmetry used for equivalent atoms. In r²SCAN's small supercell that was done for the nearest 21 atoms, out to about the second neighbours, and every method takes the outer ones' part from there. In r²SCAN's large supercell it was also done for 6 atoms at the ends of the bonds beyond those that the strain weakens most, and every method takes their part from there. HSE06 and PBEsol take the change from the small supercell to the large one from r²SCAN. Further out, to about 8 Å, the change in the force constants comes from the defect's strain and the pure crystal's third-order constants.", "Each phonon's rate of scattering is the T-matrix's, which holds to all orders for one defect in an endless crystal (after Mingo and others, 2010). It's averaged over the defect's orientations, multiplied by the concentration, and added to the phonon's other rates. A rate that is given for a frequency is a weighted mean over the phonons within about 12% of it, each scaled to it as the fourth power (or within about 20% and as the square, for the pure crystal's). So near a sharp resonance it can be far from the rate at that very frequency. Mass and bonds interfere, so their separate parts don't add up to the whole. A resonance here is a frequency at which one scattering channel's phase shift rises through an odd multiple of π/2, where that channel scatters as strongly as it can. It may be sharp or very broad, and is counted only if the shift goes on by at least 0.1π before it falls back. The shifts are found with the crystal's spectrum smoothed over about 0.2% of its highest frequency, so a resonance that needs a sharper feature of that spectrum, such as a flat band's edge, isn't counted. In 200 tests on coarser grids of frequencies and wavevectors, 96% gave the same result within 3%. In the others the lowest resonance moved by up to 60%, or was found on only one grid.", "The pure crystal was relaxed in each method, at 0 K and with no thermal expansion. HSE06's was relaxed in r²SCAN with the hybrid's change in the forces and stress added, as found in a supercell of 80 atoms.", "Its harmonic force constants come from moving each atom by ±0.02 Å, in r²SCAN in a supercell of 160 atoms. HSE06's and PBEsol's are those, plus the method's own difference from r²SCAN in 80 atoms. Each supercell has one k-point, away from Γ, and a cutoff of 420 eV. The dipoles' long-range part has VASP's Born charges in PBEsol, and the electronic permittivity in r²SCAN from our DFT code. It's multiplied by 1.01 in HSE06 and 0.92 in PBEsol, as fitted to their distant force constants.", "Its third- and fourth-order constants were fitted to the forces in small, randomly shaken supercells, in r²SCAN and in PBEsol. HSE06 has no fit of its own. It takes r²SCAN's, with the third order multiplied by 0.99, the ratio of the two methods' cubic forces in one shaken supercell.", "The conductivity is the lattice's alone, with three-phonon, four-phonon and natural isotope scattering, and is a mean over directions unless one is named. Relaxation times were summed over a mesh of 2,535 wavevectors, except in the three lowest branches, which our own script summed over 6,000 distinct ones that crowd towards Γ. There the three- and four-phonon rates are interpolated, with the three-phonon ones near Γ calculated on meshes two and four times as fine. For longer waves than were calculated, both are taken to fall as the square of the frequency. What the full solution of the Boltzmann equation adds to the relaxation times' result was taken from a mesh of 441 wavevectors, and the tunnelling between branches was added."], "known_error": "This method missed our pass mark against measurements at 300 K. For 11 impurities that give few free carriers, r²SCAN's added thermal resistivity is typically off by a factor of 1.6, either way, where the mark was 1.5. The worst three are off by 2.5 to 3, and the conductivity itself typically by 22%. Of 21 pairs of their samples that differ clearly, 15 are in the right order. A twelfth impurity gave no result. No oxide is in that check. It's much worse for dopants that give free carriers. For five in Si, 3C-SiC and GaN, the measured added resistivity is typically four times r²SCAN's, and can be far more, probably because the carriers' own scattering is left out. So these values aren't those of a crystal with that many free carriers. The change in the force constants is cut off beyond the nearest atoms, in every method alike. Against r²SCAN's own forces for a frozen sound wave, on ten dopants, that put the bonds' part of the scattering off by about 10% in the middle of the acoustic band, and by a typical factor of 1.5 (2.7 at worst) at the lowest frequencies tested, either way. Against published calculations of 12 defects, r²SCAN's added resistivity is within 40% for nine. For three shallow dopants it's about two to four times smaller than theirs, which we haven't explained."}, "results": {"r²SCAN": {"mean_conductivity_at_300_K_without_free_carriers_W_per_m_K": {"pure": 38.8, "1e17 per cm³": 38.8, "1e18 per cm³": 38.7, "1e19 per cm³": 37.5, "1e20 per cm³": 30.0, "1e21 per cm³": 16.3}, "defects_per_cm3_that_lower_it_by": {"a tenth": 3.2e+19, "half": 5.7e+20}, "with_1e20_defects_per_cm3": {"fall_at_300_K_percent": 23, "added_thermal_resistivity_at_300_K_m_K_per_kW": 7.6, "conductivity_at_300_K_with_part_of_the_scattering_W_per_m_K": {"the change of mass alone": 38.8, "the change of the bonds alone": 30.0}, "other_conductivities_W_per_m_K": {"across c, at 300 K": {"pure": 38.9, "with_defects": 30.4}, "along c, at 300 K": {"pure": 38.7, "with_defects": 29.2}, "at 200 K": {"pure": 76.0, "with_defects": 51.0}, "at 400 K": {"pure": 26.5, "with_defects": 22.0}, "at 600 K": {"pure": 16.7, "with_defects": 14.9}, "with boundaries that limit free paths to 20 nm, at 300 K": {"pure": 13.3, "with_defects": 10.6}, "with boundaries that limit free paths to 100 nm, at 300 K": {"pure": 22.5, "with_defects": 16.7}, "with boundaries that limit free paths to 1000 nm, at 300 K": {"pure": 32.2, "with_defects": 23.9}}, "below_which_half_of_the_heat_is_carried_by_relaxation_times_at_300_K": {"frequency_THz": {"pure": 5.1}, "free_path_nm": {"pure": 53}}, "mean_scattering_rates_of_phonons_at_300_K_per_ns": {"2 THz": {"by_the_defects": 1.0, "by_their_mass_alone": 0.00012, "by_their_bonds_alone": 1.0, "in_the_pure_crystal": 33}, "3 THz": {"by_the_defects": 5.3, "by_their_mass_alone": 0.00066, "by_their_bonds_alone": 5.3, "in_the_pure_crystal": 75}, "4 THz": {"by_the_defects": 18, "by_their_mass_alone": 0.0023, "by_their_bonds_alone": 18, "in_the_pure_crystal": 130}, "6 THz": {"by_the_defects": 160, "by_their_mass_alone": 0.019, "by_their_bonds_alone": 160, "in_the_pure_crystal": 260}, "8 THz": {"by_the_defects": 180, "by_their_mass_alone": 0.12, "by_their_bonds_alone": 180, "in_the_pure_crystal": 360}, "12 THz": {"by_the_defects": 220, "by_their_mass_alone": 0.19, "by_their_bonds_alone": 220, "in_the_pure_crystal": 350}}}, "lowest_resonance": {"frequency_THz": 5.5}, "the_guest's_neighbours": [{"to": "3 O", "distance_Å": 1.72, "stretching_constant_eV_per_Å2": 14.5}, {"to": "3 O", "distance_Å": 3.17, "stretching_constant_eV_per_Å2": -1.2}], "Al's_neighbours_in_the_pure_crystal": [{"to": "3 O", "distance_Å": 1.85, "stretching_constant_eV_per_Å2": 6.7}, {"to": "3 O", "distance_Å": 1.97, "stretching_constant_eV_per_Å2": 1.5}], "principal_stiffnesses_against_moving_that_atom_alone_eV_per_Å2": {"Si": [25.7, 33.1, 33.1], "Al in the pure crystal": [20.3, 23.0, 23.0]}}, "HSE06": {"mean_conductivity_at_300_K_without_free_carriers_W_per_m_K": {"pure": 36.7, "1e17 per cm³": 36.7, "1e18 per cm³": 36.5, "1e19 per cm³": 35.4, "1e20 per cm³": 28.3, "1e21 per cm³": 15.2}, "defects_per_cm3_that_lower_it_by": {"a tenth": 3.2e+19, "half": 5.6e+20}, "with_1e20_defects_per_cm3": {"fall_at_300_K_percent": 23, "added_thermal_resistivity_at_300_K_m_K_per_kW": 8.1, "conductivity_at_300_K_with_part_of_the_scattering_W_per_m_K": {"the change of mass alone": 36.7, "the change of the bonds alone": 28.3}, "other_conductivities_W_per_m_K": {"across c, at 300 K": {"pure": 36.7, "with_defects": 28.6}, "along c, at 300 K": {"pure": 36.6, "with_defects": 27.6}, "at 200 K": {"pure": 71.3, "with_defects": 47.6}, "at 400 K": {"pure": 25.2, "with_defects": 20.9}, "at 600 K": {"pure": 15.9, "with_defects": 14.2}, "with boundaries that limit free paths to 20 nm, at 300 K": {"pure": 12.9, "with_defects": 10.3}, "with boundaries that limit free paths to 100 nm, at 300 K": {"pure": 21.5, "with_defects": 16.0}, "with boundaries that limit free paths to 1000 nm, at 300 K": {"pure": 30.5, "with_defects": 22.6}}, "below_which_half_of_the_heat_is_carried_by_relaxation_times_at_300_K": {"frequency_THz": {"pure": 5.1}, "free_path_nm": {"pure": 51}}, "mean_scattering_rates_of_phonons_at_300_K_per_ns": {"2 THz": {"by_the_defects": 1.2, "by_their_mass_alone": 0.00012, "by_their_bonds_alone": 1.2, "in_the_pure_crystal": 35}, "3 THz": {"by_the_defects": 6.2, "by_their_mass_alone": 0.00068, "by_their_bonds_alone": 6.1, "in_the_pure_crystal": 80}, "4 THz": {"by_the_defects": 23, "by_their_mass_alone": 0.0024, "by_their_bonds_alone": 22, "in_the_pure_crystal": 140}, "6 THz": {"by_the_defects": 150, "by_their_mass_alone": 0.02, "by_their_bonds_alone": 150, "in_the_pure_crystal": 280}, "8 THz": {"by_the_defects": 190, "by_their_mass_alone": 0.13, "by_their_bonds_alone": 190, "in_the_pure_crystal": 380}, "12 THz": {"by_the_defects": 220, "by_their_mass_alone": 0.19, "by_their_bonds_alone": 220, "in_the_pure_crystal": 380}}}, "lowest_resonance": {"frequency_THz": 5.3}, "the_guest's_neighbours": [{"to": "3 O", "distance_Å": 1.71, "stretching_constant_eV_per_Å2": 14.8}, {"to": "3 O", "distance_Å": 3.15, "stretching_constant_eV_per_Å2": -1.3}], "Al's_neighbours_in_the_pure_crystal": [{"to": "3 O", "distance_Å": 1.85, "stretching_constant_eV_per_Å2": 6.4}, {"to": "3 O", "distance_Å": 1.97, "stretching_constant_eV_per_Å2": 1.4}], "principal_stiffnesses_against_moving_that_atom_alone_eV_per_Å2": {"Si": [26.3, 33.8, 33.8], "Al in the pure crystal": [19.9, 22.7, 22.7]}}, "PBEsol": {"mean_conductivity_at_300_K_without_free_carriers_W_per_m_K": {"pure": 35.9, "1e17 per cm³": 35.9, "1e18 per cm³": 35.8, "1e19 per cm³": 34.6, "1e20 per cm³": 27.6, "1e21 per cm³": 14.8}, "defects_per_cm3_that_lower_it_by": {"a tenth": 3.1e+19, "half": 5.4e+20}, "with_1e20_defects_per_cm3": {"fall_at_300_K_percent": 23, "added_thermal_resistivity_at_300_K_m_K_per_kW": 8.4, "conductivity_at_300_K_with_part_of_the_scattering_W_per_m_K": {"the change of mass alone": 35.9, "the change of the bonds alone": 27.6}, "other_conductivities_W_per_m_K": {"across c, at 300 K": {"pure": 36.1, "with_defects": 28.1}, "along c, at 300 K": {"pure": 35.5, "with_defects": 26.6}, "at 200 K": {"pure": 69.5, "with_defects": 46.3}, "at 400 K": {"pure": 24.7, "with_defects": 20.4}, "at 600 K": {"pure": 15.6, "with_defects": 13.8}, "with boundaries that limit free paths to 20 nm, at 300 K": {"pure": 12.7, "with_defects": 10.1}, "with boundaries that limit free paths to 100 nm, at 300 K": {"pure": 21.2, "with_defects": 15.7}, "with boundaries that limit free paths to 1000 nm, at 300 K": {"pure": 29.9, "with_defects": 22.1}}, "below_which_half_of_the_heat_is_carried_by_relaxation_times_at_300_K": {"frequency_THz": {"pure": 5.0}, "free_path_nm": {"pure": 49}}, "mean_scattering_rates_of_phonons_at_300_K_per_ns": {"2 THz": {"by_the_defects": 1.2, "by_their_mass_alone": 0.00014, "by_their_bonds_alone": 1.2, "in_the_pure_crystal": 36}, "3 THz": {"by_the_defects": 6.5, "by_their_mass_alone": 0.00075, "by_their_bonds_alone": 6.4, "in_the_pure_crystal": 81}, "4 THz": {"by_the_defects": 25, "by_their_mass_alone": 0.0027, "by_their_bonds_alone": 24, "in_the_pure_crystal": 140}, "6 THz": {"by_the_defects": 160, "by_their_mass_alone": 0.024, "by_their_bonds_alone": 160, "in_the_pure_crystal": 280}, "8 THz": {"by_the_defects": 180, "by_their_mass_alone": 0.14, "by_their_bonds_alone": 180, "in_the_pure_crystal": 360}, "12 THz": {"by_the_defects": 210, "by_their_mass_alone": 0.22, "by_their_bonds_alone": 220, "in_the_pure_crystal": 380}}}, "lowest_resonance": {"frequency_THz": 5.2}, "the_guest's_neighbours": [{"to": "3 O", "distance_Å": 1.74, "stretching_constant_eV_per_Å2": 12.7}, {"to": "3 O", "distance_Å": 3.15, "stretching_constant_eV_per_Å2": -1.2}], "Al's_neighbours_in_the_pure_crystal": [{"to": "3 O", "distance_Å": 1.86, "stretching_constant_eV_per_Å2": 6.4}, {"to": "3 O", "distance_Å": 1.97, "stretching_constant_eV_per_Å2": 1.6}], "principal_stiffnesses_against_moving_that_atom_alone_eV_per_Å2": {"Si": [22.9, 29.4, 29.4], "Al in the pure crystal": [19.0, 21.7, 21.7]}}}, "agreement": "At 300 K, 1e20 of these defects per cm³ lower the mean conductivity by 23% in r²SCAN, 23% in HSE06 and 23% in PBEsol. So the methods agree closely on the added resistivity, whose largest value is 1.11 times the smallest. Beside that of the Al that it replaces, the guest's mean stiffness is 39% higher in r²SCAN, 44% higher in HSE06 and 31% higher in PBEsol. In every method the change of the bonds alone scatters more than that of mass. The lowest resonance is at 5.5 THz in r²SCAN, 5.3 THz in HSE06 and 5.2 THz in PBEsol.", "structure": {"host": {"cell_in_Å": {"r²SCAN": {"a": 4.754, "c": 12.98}, "HSE06": {"a": 4.751, "c": 12.973}, "PBEsol": {"a": 4.773, "c": 13.008}}, "sites_in_r²SCAN": [["Al", "12c", 0.0, 0.0, 0.1482], ["O", "18e", 0.3063, 0.0, 0.25]], "starting_structure": "a measured one from the Crystallography Open Database"}, "the_guest's_place_in_r²SCAN_as_fractions_of_the_cell": [0.0, 0.0, 0.044], "nearby_atoms_in_r²SCAN_in_Å_from_the_guest_with_x_along_a_and_y_in_the_plane_of_a_and_b": [["Si", 0.0, 0.0, 0.0], ["O", 0.88, 1.38, 0.5], ["O", -1.64, 0.07, 0.5], ["O", 0.76, -1.46, 0.5], ["Al", 0.0, 0.0, -2.35], ["O", -1.02, -1.58, -1.75], ["O", -0.86, 1.68, -1.75], ["O", 1.88, -0.09, -1.75], ["Al", -2.44, -1.45, -0.39], ["Al", -0.03, 2.84, -0.39], ["Al", 2.47, -1.39, -0.39], ["Al", -2.44, 1.42, -0.85], ["Al", -0.01, -2.82, -0.85], ["Al", 2.45, 1.4, -0.85], ["O", -1.64, 2.63, 0.5], ["O", 3.1, 0.11, 0.5], ["O", -1.46, -2.74, 0.5]]}, "notes": {"on all the methods": ["These values are for this defect alone, spread at random, with no clusters or precipitates. The higher concentrations may be far more than the crystal can dissolve.", "A charged defect comes with free carriers or with other defects that balance its charge, and their own scattering is left out, as is any heat that carriers conduct. For a shallow dopant, the free carriers can scatter more than the dopant does.", "The charge's pull on the ions is included only within the supercell. In 16 tests in r²SCAN, carrying it on to 11 Å by Coulomb's law typically raised the added resistivity by about 10% (from −4 to +21%), so it's probably a little low here, unless other charges screen that pull. The rates at the lowest frequencies typically rose by half, and at most nearly threefold, while some others fell. In 56 more tests it moved the lowest resonance by over 10% in about a tenth, and at most by a factor of two.", "In r²SCAN the guest has moved 1.4 Å off the site of the Al that it replaces, so it isn't a plain substitution, and is more like an interstitial beside a vacancy.", "Spin–orbit coupling is left out.", "In r²SCAN, the added resistivity at 1e20 per cm³ changes by 0.3% without the finest mesh of wavevectors, by relaxation times, and by 2.5% if the second neighbours' own force constants come from the strain alone.", "One of the pure crystal's shear moduli can be found from its long waves in two ways, which elasticity requires to agree. As speeds of sound, they differ by 7% in r²SCAN, probably from errors in the supercell's most distant force constants. ", "The pure crystal's own force constants and scattering rates were calculated once beforehand, in 304 core-hours, which the runs below leave out.", "VASP prints its BRMIX warning once in a charged cell's first, rough run, since that starts from neutral atoms' density. That one is harmless."]}, "run_times": ["r²SCAN relaxation in VASP, 2 runs (80 to 160 atoms): 569 to 965 s each on 16 vCPUs (AMD EPYC, Intel Xeon).", "r²SCAN force constants in VASP, 4 runs (80 to 160 atoms): 948 to 2,991 s each on 16 vCPUs (AMD EPYC, Intel Xeon).", "the change in the force constants, and the supercell's stability, 10 runs: 1 to 3 s each on 4 vCPUs (AMD EPYC, Intel Xeon).", "the change in the force constants, matched between the supercells, 3 runs: 1 to 3 s each on 4 vCPUs (Intel Xeon).", "the T-matrix, and the Boltzmann equation in phono3py, 3 runs: 182 to 370 s each on 16 vCPUs (AMD EPYC, Intel Xeon).", "the scattering's phase shifts, for any resonances, 3 runs: 77 to 88 s each on 16 vCPUs (Intel Xeon).", "HSE06 relaxation in VASP (80 atoms): 649 s on 16 vCPUs (Intel Xeon).", "HSE06 force constants in VASP (80 atoms): 2,613 s on 16 vCPUs (Intel Xeon).", "PBEsol relaxation in VASP (80 atoms): 195 s on 16 vCPUs (Intel Xeon).", "PBEsol force constants in VASP (80 atoms): 313 s on 16 vCPUs (Intel Xeon)."]}